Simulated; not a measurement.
{"material": "amorphous Si₇₅P₂₅ oxide", "nominal_atomic_percent": {"O": 68.0, "P": 8.0, "Si": 24.0}, "how_its_cells_were_made": "The learned potential PET-MAD-S 1.6 cooled 6 melts of about 100 atoms (starting temperature 4100 to 4500 K) at 91 to 99 K/ps, with its pressure corrected to DFT's, to 45% of their starting temperature, and then to 300 K in a few ps. VASP, in r²SCAN+rVV10 without spin, then relaxed each glass's atoms and volume at 0 K. Springs kept the hot anions from pairing. So fast a quench leaves more disorder than a real glass has, and the composition may really crystallise or unmix.", "cell": "Number 3 of 6. One cell's values scatter about the glass's.", "atoms_in_the_cell": {"O": 68, "P": 8, "Si": 24}, "structure": {"method": "A learned potential's quench, last relaxed in r²SCAN+rVV10 by our DFT code.", "cubic_cell_side_angstrom": 11.462, "positions_angstrom": {"O": [[5.76, 0.92, 1.82], [7.75, 8.81, 7.86], [5.55, 7.53, 8.18], [1.66, 6.21, 9.53], [10.99, 8.69, 1.5], [3.52, 0.19, 9.14], [10.96, 10.46, 11.13], [2.26, 9.35, 4.91], [7.78, 2.91, 9.42], [0.73, 0.14, 9.16], [2.37, 2.98, 4.37], [3.47, 4.53, 11.4], [11.35, 2.96, 9.18], [8.65, 9.17, 0.47], [1.97, 3.9, 8.29], [4.22, 4.36, 3.56], [5.47, 5.05, 1.41], [1.84, 5.14, 3.08], [6.86, 8.39, 10.35], [10.76, 5.31, 10.25], [9.49, 0.83, 9.73], [3.34, 11.08, 0.34], [5.23, 7.65, 3.75], [6.52, 5.07, 8.29], [1.55, 9.15, 8.69], [1.76, 9.03, 0.2], [7.32, 7.54, 5.47], [10.99, 6.75, 8.08], [1.63, 6.07, 6.91], [3.94, 5.52, 8.18], [7.75, 1.35, 0.12], [6.59, 5.53, 3.81], [5.28, 1.07, 10.76], [11.17, 7.88, 10.46], [3.66, 10.28, 6.91], [0.98, 10.69, 6.79], [10.96, 6.14, 1.82], [4.58, 1.55, 4.03], [9.44, 9.01, 5.81], [6.01, 10.04, 3.23], [6.46, 3.11, 2.94], [9.92, 7.82, 3.47], [7.11, 0.77, 4.06], [4.0, 8.97, 1.79], [0.93, 3.67, 0.08], [0.76, 2.1, 6.95], [2.82, 2.02, 10.95], [2.79, 3.05, 1.94], [1.87, 10.27, 2.48], [5.46, 0.66, 7.32], [5.81, 4.06, 10.68], [11.27, 9.98, 4.13], [5.28, 6.08, 6.03], [3.88, 2.37, 6.45], [10.59, 10.1, 8.47], [10.93, 6.4, 5.56], [8.65, 10.14, 3.6], [5.57, 10.03, 8.8], [11.23, 4.44, 7.19], [6.46, 10.43, 0.23], [0.96, 7.8, 3.22], [2.53, 0.47, 5.16], [6.45, 8.23, 1.37], [9.78, 3.01, 11.18], [4.95, 6.48, 10.84], [5.25, 2.82, 8.46], [7.05, 10.11, 5.68], [6.4, 2.75, 6.18]], "P": [[0.62, 3.24, 7.83], [7.22, 9.06, 0.26], [4.92, 5.14, 11.41], [5.34, 2.19, 7.02], [0.71, 10.27, 8.25], [0.05, 5.98, 6.81], [11.06, 7.43, 2.46], [2.72, 4.0, 3.22]], "Si": [[11.09, 3.78, 10.6], [0.14, 9.02, 0.05], [6.11, 6.73, 4.79], [5.72, 4.52, 2.93], [2.76, 9.83, 1.18], [2.39, 10.55, 5.96], [3.7, 0.7, 10.67], [3.33, 1.83, 5.0], [8.69, 2.04, 10.47], [5.36, 6.04, 7.65], [9.84, 9.25, 4.26], [5.39, 8.71, 2.54], [6.4, 3.74, 9.19], [2.47, 3.32, 0.36], [6.36, 0.59, 0.38], [6.44, 8.69, 8.82], [7.21, 10.63, 4.15], [4.53, 11.0, 8.07], [1.23, 9.35, 3.65], [5.99, 1.6, 3.26], [2.37, 5.49, 8.27], [10.66, 11.2, 9.73], [0.08, 6.59, 9.63], [7.9, 8.84, 6.26]]}}, "density": {"method": "The volume that VASP's r²SCAN+rVV10 gave after the learned potential's quench.", "known_error": "It was 4% from the measured density (root mean square) in 45 oxide glasses and dense films.", "g_per_cm3": 2.22}, "thermal_conductivity": {"method": "Calculated by the harmonic theory of Allen and Feldman, in r²SCAN+rVV10 without spin, by our plane-wave PAW DFT code. That relaxed the cell's atoms again at its volume, to 0.003 eV/Å, and found its force constants by perturbation theory, at 500 eV and Γ. They were interpolated to 4×4×4 wavevectors, with the long-ranged forces of the Born charges. A mode's diffusivity sums its couplings to the others by the heat flux, and we gave that sum's delta function a Gaussian's standard deviation of 1.5 meV, which is four spacings of the lower half of the modes. The modes have Bose–Einstein statistics, and the structure is frozen at every temperature. Anharmonicity, the long free paths of sound waves, any electrons' heat and a film's interfaces are left out.", "known_error": "It usually reads low, and it failed its check on films. For about 55 bulk oxide glasses at room temperature, it gave a median 0.8 of the measured value, and 0.65 to 1.1 for eight in ten. About a quarter of those were measured as diffusivities, which we multiplied by our own heat capacities. For 19 oxide and nitride films the median was 0.8 too, but that range was 0.5 to 1.6, and it predicted the changes between one laboratory's films no better than assuming none. In–Zn and In–Ga–Zn oxides read 0.45 to 0.75, and no oxide of Hf or Zr could be checked. Other temperatures are nearly unchecked, and the cold values can be much lower still, as Si₃N₄'s was at 100 K.", "at_300_k_w_per_m_k": 0.696, "along_x_y_and_z_at_300_k_w_per_m_k": [0.635, 0.611, 0.841], "by_temperature_w_per_m_k": {"100 K": 0.348, "150 K": 0.478, "200 K": 0.571, "250 K": 0.641, "300 K": 0.696, "400 K": 0.773, "500 K": 0.823, "600 K": 0.856}}, "dielectric_response": {"method": "Perturbation theory in r²SCAN+rVV10 by our DFT code, on a shifted 2×2×2 mesh, with the ions' part from the harmonic modes at Γ. One soft mode can dominate that part in a cell.", "known_error": "These weren't themselves checked against measurements. In 356 oxide cells both constants were a median 2% above those of a method in VASP, whose static constant erred by about 25% against measured oxides. That one was 1.6 to 1.8 times too high for five of nine films with much La or Zr, and only 0.4 to 0.6 of the four highest measured constants, those of Nb₂O₅, SrTa₂O₆, LaLuO₃ and a bismuth borate.", "electronic_dielectric_constant": 2.13, "static_dielectric_constant": 3.78, "mean_born_charges_e": {"O": -1.52, "P": 3.21, "Si": 3.25}}, "run_times": ["r²SCAN+rVV10 relaxation, perturbation theory with a field and Allen–Feldman sums in our DFT code (100 atoms): 401 s on 16 vCPUs (AMD EPYC)."]}